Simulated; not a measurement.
{"material": "amorphous SiO₂/largely crystalline HfO₂ with an oxide layer of 50% Eu and 50% Nb", "family": "dipole layers between amorphous silica and largely crystalline hafnia", "design": {"dopant": "Eu", "codopant": "Nb", "share": 50}, "added_cations_1e14_per_cm2": {"Eu": 3.63, "Nb": 3.63}, "method": "Learned potentials made this structure. NEP89 quenched the two films, and PET-MAD relaxed them, and then, with every mass set to 25 u, melted the middle of the stack at 5000 K, held it at 3200 K for 4.5 ps, cooled it to 1400 K in 9 ps and then to 100 K, and relaxed it. r²SCAN in VASP at 420 eV (PAW, Γ point, dipole correction) then relaxed it for up to 12 steps, towards 0.12 eV/Å. Atoms tagged 0 stayed where the potentials put them, and those tagged 2 moved as one body. A threshold shift is the vacuum step of a blank, which is the same stack with a layer of HfO₂, less this stack's. The learned potential is poor for open 4f shells, so it melted Y in place of Eu, and only the DFT relaxation tells the two apart. There Eu is trivalent, with its 4f electrons held in the core, so their levels are left out of the gap. Our DFT code has no PAW file of Eu, Gd or Yb with 4f in the core, so VASP calculated these cells. The undoped ones are our DFT code's.", "check_against_measurements": "This method missed its check: for six elements, differences between mean shifts were 0.32 V off, where 0.25 was allowed and predicting no change gives 0.44. That supports a large change's direction, and not its size. The other quantities are unchecked. No measured shift was compared for Eu. No measured shift was compared for Nb.", "limits": "There is no silicon channel, gate metal or fixed charge, and the layer was put at the interface by hand. The potentials have no explicit long-range electrostatics. PET-MAD's energies favour large dipoles more than r²SCAN's do, so it probably exaggerates differences between layers. The slab's free faces can set its gap. The melt's height is fixed by an assumed volume for each oxide, which the added thickness mostly repeats.", "note": "This is one small glass. Its step scatters from glass to glass by 0.6 to 1.2 V, depending on the layer, so only the mean of many is a prediction. A state's shares are of its weight inside VASP's PAW spheres, and another division would give other shares.", "zero_of_the_shifts": "The blank only adds HfO₂ to HfO₂, which should shift nothing, yet its vacuum step lies 0.26 ± 0.05 V from that of the stack with no layer, for an unknown cause. So the zero of these shifts is unsure by about that much, and those from the blank were mostly more negative than the measured ones. This layer's mean shift is negative from the blank and positive from the stack with no layer, so the calculation doesn't show which way it moves a threshold.", "threshold_shift_of_all_cells_V": {"mean": -0.213, "standard_error": 0.067, "cells": 127, "mean_from_the_stack_with_no_layer": 0.052}, "r2SCAN": {"vacuum_step_hafnia_less_silica_eV": -1.909, "slab_gap_eV": 3.577, "highest_filled_state_shares": {"O": 0.95, "Si": 0.01, "Hf": 0.0, "Eu": 0.04, "Nb": 0.0}, "lowest_empty_state_shares": {"O": 0.14, "Si": 0.0, "Hf": 0.06, "Eu": 0.06, "Nb": 0.74}, "threshold_shift_V": 1.025, "largest_force_left_eV_per_angstrom": 0.441, "dopants": {"Eu": {"effective_coordination_number": 4.74, "oxygen_bond_angstrom": 2.276, "share_of_its_oxygens_on_Si": 0.25, "share_of_its_oxygens_on_Hf": 0.31}, "Nb": {"effective_coordination_number": 4.28, "oxygen_bond_angstrom": 1.927, "share_of_its_oxygens_on_Si": 0.0, "share_of_its_oxygens_on_Hf": 0.63}}, "Si_O_Si_bridges": 47, "oxygens_on_one_Si": 3, "O_O_bonds": 0}, "structure_from_the_learned_potentials": {"cell_angstrom": [10.5, 10.5, 30.0], "elements": "O Si O O O O Si O O O Si O O Si O O Si Si Si O O Si O O O Si Si O Si O O O Si O O Si Si O O Si O Si O Si O O O O Si Si O O Si O O Si O O Si O O O O O O O Si O O O Si O O O Hf O O O O O Hf O O Hf O O Hf O O O Hf O O O Hf O O O Hf O Hf O O O O O O O O O O O Hf O O Hf Hf Hf O O Hf O O Hf Hf Hf Hf Hf Hf Hf O O O Hf Hf Hf O O O O O O Hf O O Eu O O O O O O O O O O O O Eu O Nb O Nb Eu Nb O Eu Nb", "tags": "010010001011001101110100101100110100100110001000000100100001011101101111112212221112112212212112212111222112122222112122222121222111111121111212111111111111111111111111", "positions_angstrom": [[7.891, 5.193, 6.606], [9.158, 3.108, 10.013], [6.822, 0.282, 8.336], [1.609, 0.13, 8.286], [1.948, 1.176, 10.499], [0.536, 1.276, 6.164], [8.693, 3.921, 7.27], [8.406, 7.182, 8.307], [2.53, 7.512, 10.155], [0.491, 7.145, 8.199], [8.357, 4.833, 12.359], [7.932, 2.037, 10.052], [2.058, 3.404, 5.656], [9.74, 7.282, 9.246], [9.739, 6.424, 10.647], [7.168, 9.206, 10.285], [4.563, 2.6, 8.544], [2.314, 7.584, 11.773], [3.149, 4.678, 11.604], [7.185, 5.516, 11.433], [5.439, 8.671, 8.039], [9.845, 7.851, 11.538], [3.94, 5.146, 5.517], [1.858, 6.798, 5.926], [2.938, 4.989, 10.016], [4.308, 0.776, 6.216], [5.638, 5.864, 11.763], [7.319, 8.846, 18.043], [6.03, 9.64, 9.189], [7.02, 7.79, 6.133], [5.882, 9.435, 12.501], [3.935, 0.833, 12.187], [7.302, 1.797, 8.602], [9.896, 8.688, 10.09], [4.41, 7.724, 5.771], [0.564, 7.515, 6.603], [7.42, 9.539, 11.88], [9.622, 7.086, 5.975], [4.414, 2.258, 5.467], [3.152, 1.907, 11.253], [7.941, 0.45, 12.427], [1.221, 1.483, 9.088], [6.127, 2.892, 8.642], [3.434, 6.524, 6.253], [4.73, 4.497, 11.921], [3.928, 3.719, 7.59], [5.436, 10.142, 5.858], [4.317, 1.161, 7.807], [8.194, 6.815, 6.727], [3.628, 3.622, 6.001], [8.135, 2.38, 7.318], [2.626, 6.051, 12.392], [0.884, 2.815, 6.585], [3.536, 6.479, 7.863], [10.288, 2.019, 9.62], [1.424, 10.497, 6.664], [8.848, 4.271, 8.831], [2.868, 0.084, 5.928], [5.616, 8.594, 6.422], [9.269, 3.807, 11.442], [0.703, 9.109, 6.346], [5.459, 6.523, 13.224], [2.55, 3.228, 12.03], [4.745, 9.945, 10.165], [10.112, 3.799, 6.497], [4.074, 2.483, 10.059], [3.555, 6.418, 9.495], [1.507, 2.741, 8.101], [4.968, 6.581, 10.379], [8.567, 8.433, 12.374], [4.474, 9.822, 11.785], [0.806, 7.985, 12.24], [2.634, 8.969, 17.348], [1.725, 9.341, 19.771], [10.146, 0.682, 23.004], [8.398, 10.065, 22.717], [10.142, 0.929, 20.841], [6.646, 9.743, 24.528], [8.397, 7.342, 22.524], [8.393, 2.092, 22.517], [10.129, 4.953, 18.76], [3.183, 3.656, 20.579], [6.641, 0.971, 20.939], [4.895, 8.596, 24.106], [10.078, 6.155, 20.824], [10.259, 5.436, 16.883], [1.394, 8.598, 24.109], [1.394, 4.819, 22.719], [5.05, 1.081, 18.86], [4.895, 10.066, 22.714], [8.394, 3.343, 24.103], [10.05, 0.586, 17.131], [8.396, 4.817, 22.717], [0.783, 7.947, 15.388], [8.306, 7.267, 20.422], [3.146, 2.05, 24.473], [3.15, 7.302, 24.482], [6.798, 8.657, 20.656], [6.645, 5.931, 23.008], [3.221, 1.05, 20.76], [10.401, 10.275, 19.072], [8.212, 5.998, 18.798], [4.893, 4.818, 22.718], [6.642, 7.303, 24.476], [6.644, 2.051, 24.471], [4.622, 9.115, 19.398], [1.408, 1.16, 18.89], [4.891, 7.343, 22.522], [5.54, 6.382, 18.63], [4.893, 2.092, 22.517], [10.141, 2.049, 24.476], [1.394, 10.067, 22.716], [3.144, 0.682, 23.002], [1.392, 7.345, 22.527], [8.298, 0.778, 18.943], [8.471, 2.29, 20.382], [8.396, 8.595, 24.108], [3.064, 5.103, 18.839], [3.144, 9.744, 24.529], [1.391, 2.094, 22.519], [4.894, 3.343, 24.103], [10.147, 9.742, 24.532], [10.142, 7.3, 24.485], [1.102, 7.637, 20.484], [10.144, 5.933, 23.011], [1.453, 2.498, 20.382], [1.393, 3.345, 24.105], [6.647, 0.68, 23.001], [3.144, 5.933, 23.01], [6.474, 10.178, 19.376], [1.249, 6.5, 18.853], [8.678, 3.403, 18.391], [5.313, 7.747, 16.062], [6.692, 4.409, 18.374], [5.099, 7.394, 20.37], [4.825, 2.447, 20.387], [6.644, 4.491, 24.531], [4.676, 3.814, 18.527], [9.798, 8.68, 20.338], [10.126, 3.474, 20.472], [3.208, 6.479, 20.556], [10.144, 4.49, 24.533], [3.17, 0.01, 18.689], [3.143, 4.491, 24.533], [8.98, 2.932, 15.589], [7.324, 1.81, 13.914], [5.427, 1.517, 14.944], [3.366, 1.181, 16.999], [6.624, 2.605, 17.193], [8.19, 7.427, 15.859], [3.352, 8.736, 12.262], [10.439, 8.585, 17.768], [4.166, 3.841, 15.686], [7.606, 3.932, 13.518], [6.631, 6.14, 20.974], [9.265, 5.834, 13.238], [1.474, 3.925, 18.752], [7.907, 0.464, 15.703], [4.622, 5.871, 15.087], [6.71, 3.418, 20.198], [8.552, 1.76, 16.908], [6.68, 5.352, 16.449], [6.717, 7.319, 17.059], [8.794, 5.254, 15.265], [1.535, 7.554, 17.003], [2.947, 6.119, 16.976], [9.485, 9.177, 15.918], [4.765, 2.284, 16.437]]}, "structure_after_r2SCAN": {"cell_angstrom": [10.5, 10.5, 30.0], "elements": "O Si O O O O Si O O O Si O O Si O O Si Si Si O O Si O O O Si Si O Si O O O Si O O Si Si O O Si O Si O Si O O O O Si Si O O Si O O Si O O Si O O O O O O O Si O O O Si O O O Hf O O O O O Hf O O Hf O O Hf O O O Hf O O O Hf O O O Hf O Hf O O O O O O O O O O O Hf O O Hf Hf Hf O O Hf O O Hf Hf Hf Hf Hf Hf Hf O O O Hf Hf Hf O O O O O O Hf O O Eu O O O O O O O O O O O O Eu O Nb O Nb Eu Nb O Eu Nb", "tags": "010010001011001101110100101100110100100110001000000100100001011101101111112212221112112212212112212111222112122222112122222121222111111121111212111111111111111111111111", "positions_angstrom": [[7.891, 5.193, 6.606], [9.202, 3.068, 9.935], [6.822, 0.282, 8.336], [1.609, 0.13, 8.286], [1.897, 1.363, 10.551], [0.536, 1.276, 6.164], [8.693, 3.921, 7.27], [8.406, 7.182, 8.307], [2.734, 7.574, 10.198], [0.491, 7.145, 8.199], [8.705, 5.115, 11.954], [7.891, 2.112, 10.075], [2.058, 3.404, 5.656], [9.74, 7.282, 9.246], [9.794, 6.262, 10.526], [7.176, 9.149, 10.25], [4.563, 2.6, 8.544], [2.487, 7.662, 11.804], [3.388, 4.772, 11.667], [7.43, 5.525, 11.013], [5.439, 8.671, 8.039], [9.902, 7.622, 11.667], [3.94, 5.146, 5.517], [1.858, 6.798, 5.926], [3.03, 5.057, 10.105], [4.308, 0.776, 6.216], [5.932, 5.98, 11.41], [7.768, 9.447, 17.414], [6.03, 9.64, 9.189], [7.02, 7.79, 6.133], [6.052, 9.742, 12.489], [3.931, 0.897, 12.19], [7.302, 1.797, 8.602], [9.912, 8.566, 10.218], [4.41, 7.724, 5.771], [0.564, 7.515, 6.603], [7.573, 9.579, 11.797], [9.622, 7.086, 5.975], [4.414, 2.258, 5.467], [3.179, 1.997, 11.282], [8.304, 0.466, 12.154], [1.221, 1.483, 9.088], [6.127, 2.892, 8.642], [3.434, 6.524, 6.253], [5.002, 4.673, 11.878], [3.928, 3.719, 7.59], [5.436, 10.142, 5.858], [4.317, 1.161, 7.807], [8.194, 6.815, 6.727], [3.628, 3.622, 6.001], [8.135, 2.38, 7.318], [2.941, 6.166, 12.501], [0.884, 2.815, 6.585], [3.536, 6.479, 7.863], [10.201, 1.886, 9.478], [1.424, 10.497, 6.664], [8.848, 4.271, 8.831], [2.868, 0.084, 5.928], [5.616, 8.594, 6.422], [9.478, 3.753, 11.367], [0.703, 9.109, 6.346], [5.907, 6.908, 12.697], [2.771, 3.347, 12.135], [4.778, 9.994, 10.185], [10.112, 3.799, 6.497], [4.092, 2.523, 10.065], [3.642, 6.439, 9.458], [1.507, 2.741, 8.101], [5.171, 6.544, 10.055], [8.614, 8.431, 12.367], [4.588, 9.937, 11.82], [0.944, 7.927, 12.167], [3.097, 9.378, 16.885], [2.227, 9.887, 19.253], [10.676, 1.249, 22.427], [8.928, 10.633, 22.14], [10.68, 1.481, 20.284], [7.176, 10.311, 23.952], [8.927, 7.909, 21.948], [8.923, 2.659, 21.941], [10.675, 5.502, 18.319], [3.692, 4.165, 20.034], [7.132, 1.507, 20.366], [5.425, 9.163, 23.529], [10.583, 6.703, 20.271], [10.888, 6.103, 16.454], [1.924, 9.165, 23.533], [1.924, 5.386, 22.143], [5.558, 1.637, 18.236], [5.425, 10.634, 22.137], [8.924, 3.91, 23.527], [10.574, 1.056, 16.62], [8.926, 5.384, 22.14], [1.254, 8.398, 14.836], [8.815, 7.822, 19.858], [3.676, 2.618, 23.896], [3.68, 7.869, 23.905], [7.331, 9.206, 20.047], [7.175, 6.498, 22.431], [3.759, 1.583, 20.202], [10.921, 10.797, 18.528], [8.738, 6.53, 18.274], [5.423, 5.386, 22.141], [7.172, 7.87, 23.9], [7.174, 2.618, 23.894], [5.146, 9.668, 18.855], [1.935, 1.671, 18.334], [5.421, 7.91, 21.945], [6.021, 6.936, 18.113], [5.423, 2.66, 21.94], [10.671, 2.617, 23.899], [1.924, 10.635, 22.14], [3.674, 1.249, 22.425], [1.922, 7.912, 21.95], [8.83, 1.319, 18.426], [8.996, 2.837, 19.832], [8.926, 9.162, 23.531], [3.569, 5.61, 18.363], [3.674, 10.311, 23.953], [1.921, 2.662, 21.943], [5.424, 3.91, 23.526], [10.677, 10.309, 23.956], [10.672, 7.867, 23.909], [1.6, 8.199, 19.947], [10.674, 6.5, 22.434], [1.972, 3.001, 19.816], [1.923, 3.912, 23.529], [7.177, 1.247, 22.425], [3.674, 6.5, 22.433], [6.981, 10.733, 18.794], [1.816, 6.977, 18.423], [9.216, 3.975, 17.871], [5.689, 8.236, 15.461], [7.209, 4.947, 17.87], [5.615, 7.955, 19.826], [5.348, 2.973, 19.812], [7.174, 5.058, 23.954], [5.216, 4.351, 18.046], [10.313, 9.22, 19.796], [10.649, 4.011, 19.951], [3.771, 6.989, 20.066], [10.674, 5.058, 23.956], [3.662, 0.466, 18.116], [3.673, 5.058, 23.956], [9.714, 3.434, 15.1], [7.791, 2.19, 13.323], [5.913, 1.958, 14.432], [3.831, 1.547, 16.414], [7.176, 3.166, 16.662], [8.634, 7.907, 15.348], [3.515, 8.805, 12.34], [10.907, 9.06, 17.27], [4.58, 4.237, 15.252], [7.995, 4.459, 13.288], [7.155, 6.706, 20.412], [9.651, 6.229, 12.773], [1.976, 4.435, 18.237], [8.396, 1.014, 15.184], [4.9, 6.293, 14.532], [7.242, 3.937, 19.673], [9.1, 2.305, 16.39], [7.14, 5.857, 15.996], [7.094, 7.86, 16.508], [9.26, 5.719, 14.921], [1.955, 7.949, 16.478], [3.42, 6.538, 16.495], [9.939, 9.68, 15.343], [5.268, 2.696, 15.973]]}, "run_times": ["melt and quench of 2 cells with the learned potential PET-MAD, 64 runs (168 atoms): 2,501 to 6,194 s each on 4 vCPUs (AMD EPYC, Intel Xeon).", "r²SCAN relaxation in VASP, 128 runs (168 atoms): 1,434 to 18,487 s each on 16 vCPUs (AMD EPYC, Intel Xeon).", "HSE06 single point in VASP, 4 runs (168 atoms): 1,682 to 2,807 s each on 16 vCPUs (AMD EPYC, Intel Xeon)."]}